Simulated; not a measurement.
{"formula": "CuZnGaSe3", "space_group": "Cm", "property": "point defect", "of": {"defect": "Ga vacancy"}, "method": {"name": "HSE06 supercell at one k-point, with the atoms held where r²SCAN left them after a search in PBEsol, and corrected for its size", "program": "VASP 6.6.1, with our DFT code for the band gap and the permittivities, our DFT code for the step to the valence-band top, and pydefect 0.10.1 for the correction", "known_error": "This sort of defect wasn't checked systematically, but donors' levels deeper than 0.1 eV were 0.3 eV from measured ones on average, and anion vacancies' 0.5 eV. Any check of this hybrid's levels against measurement, here or in the notes, used r²SCAN's step from the supercell's highest filled level to the valence-band top. None was repeated with the hybrid's own step, which is used here. That step is calculated in our DFT code, and is taken to be the same in VASP."}, "notes": ["Charges from +3 to −3 were calculated, in a supercell of 48 atoms whose images lie 9.7 Å apart. There, at one mean-value k-point, away from Γ, VASP relaxed 33 defect structures with PBEsol, and then, with r²SCAN, the best at each charge that the defect held. A relaxation stops, often at its first step in the second functional, once it is predicted to gain under 4 meV more in the first or 8 meV in the second, and that gain is counted. One that runs out of steps may have up to 50 meV left. The size correction (after Kumagai and Oba) uses a static permittivity of 10.3 to 10.9 by axis, from our DFT code's perturbation theory with r²SCAN. That functional gives this crystal a direct gap of only 0.43 eV, so the permittivity is a rough one, from a coarse k-mesh that avoids the points of high symmetry.", "Each charge's spin was chosen at a k-point that splits degenerate levels, and in PBEsol unless another came close there, so a higher one may be the true one.", "The remaining notes are on the crystal's structure and ground state.", "r²SCAN puts Cu's and Ag's filled d levels too high, so such a compound's gap is typically 0.6 to 1.1 eV too narrow, and can close."], "caution": "Some of these results are doubtful; see the notes after them.", "structure": {"cell": {"a": 13.153, "b": 3.971, "c": 5.63, "beta": 115.33}, "sites": [["Cu", "2a", 0, 0, 0], ["Zn", "2a", 0.3358, 0, 0.3422], ["Ga", "2a", 0.6635, 0, 0.6838], ["Se", "2a", 0.1636, 0, 0.4212], ["Se", "2a", 0.4996, 0, 0.763], ["Se", "2a", 0.8347, 0, 0.0857]], "relaxed_in": "r²SCAN", "starting_structure": "a calculated one from the Materials Project"}, "values": {"host_band_gap_eV": 1.19, "stable_charges": [0, -1, -2, -3], "further_charges_may_be_stable": true, "transition_levels": [{"charges": "0/-1", "above_valence_band_eV": null, "below_conduction_band_eV": null}, {"charges": "-1/-2", "above_valence_band_eV": null, "below_conduction_band_eV": null}, {"charges": "-2/-3", "above_valence_band_eV": 1.01, "below_conduction_band_eV": 0.19}]}, "ground_state": {"method": "r²SCAN", "program": "our DFT code", "energy_above_hull_meV_per_atom": 15, "magnetic_order": "none"}, "notes_on_the_results": {"notes": ["VASP then ran HSE06 on five of the defect's structures and on the perfect cell, with the atoms held. Those are the states that were stable in r²SCAN or might become so, and the hybrid hasn't tested any other charge. The valence-band top is the perfect cell's highest level, moved by HSE06's own step from its k-point to the true top, and the gap of 1.2 eV is HSE06's by our DFT code. The step from the perfect cell's highest filled level to the valence-band top is 0.52 eV, by two HSE06 runs in our DFT code on r²SCAN's structures: the perfect supercell at its one k-point, and the crystal's own cell on a k-mesh. Having only one k-point shifts that level, usually downwards through the exact exchange, and counting the step from it cancels that error.", "A carrier that is widely spread in r²SCAN isn't shown to be localised in the hybrid. In so small a cell its exchange with itself and the size correction then make its level too deep, so that isn't settled. In our tests such acceptors came out 0.15 to 0.35 eV deeper than measured.", "A hybrid can put a charge's structures and spins in another order than r²SCAN does, and tends to favour bonds between anions. So any other one that r²SCAN had relaxed was to be repeated too, if by r²SCAN's differences of energy it would come within 0.2 eV of being stable in HSE06, within 0.5 eV at a charge that HSE06 hadn't yet run, or within 0.8 eV where it has more such bonds than r²SCAN's choice. That added two runs, at a charge of +1 and −1. For the charge of +1, a state with one more such bond lies 0.17 eV below the first one that HSE06 ran, and takes its place. r²SCAN had put it about as low as its own choice.", "As the Fermi level rises through the gap, the defect's charge goes from 0 to −1, then −2, then −3. (0/−1) isn't settled: at a charge of 0, a further hole may well be held like the one before it, but this method can't show by how much. (−2/−3) lies 1.01 eV above the valence-band top and 0.19 eV below the conduction-band bottom. It isn't known whether the defect can turn positive.", "At a charge of −3, its 4 nearest Se (at first 2.38 to 2.48 Å away) move about 0.1 Å inwards. At a charge of −2, with one unpaired electron and 42% of the atoms' spin on one Se, its 4 nearest Se (at first 2.38 to 2.48 Å away) move about 0.1 Å inwards. At a charge of −1, with two unpaired electrons and 42% of the atoms' spin on two Se and one Cu, its 4 nearest Se (at first 2.38 to 2.48 Å away) move about 0.1 Å inwards.", "At a charge of −1 or above, the vacancy's holes can bond the anions around it in many ways. So further starting structures brought those anions together, or moved one towards the empty site. The most promising new structures, if any, were also relaxed in r²SCAN, and count where it finds them clearly lower. A still lower one isn't ruled out. That near the conduction-band bottom, and at so high a charge, (−2/−3) may not lie in the gap at all, given the error of the correction for the cell's size.", "The study in r²SCAN has these doubts, which the hybrid hasn't tested. With the Fermi level at the conduction-band bottom, Zn on Ga's site and a distant vacancy of Zn together cost 1.4 eV less, so there this vacancy may turn into such a pair.", "Separate calculations, on this crystal or similar ones, suggest that, at a charge of 0, −1, −2 or −3, the vacancy may have a lower structure than this search found, in which an atom of another element has left its own site for the empty one. So the values that this is estimated to change most aren't given, and others may be off by some tenths of an eV. The other values and notes are for the structures that were found, which may persist behind a barrier that wasn't calculated."]}, "run_times": {"this_property": ["Our DFT code, r²SCAN single point (6 atoms, 64 k-points): 9 s on 4 vCPUs (AMD EPYC).", "Our DFT code, HSE06 single point with band energies (6 atoms, 135 k-points, bands at 3 k-points): 2.0 min on 16 vCPUs (AMD EPYC).", "Our DFT code, r²SCAN single point with band energies (6 atoms, 135 k-points, bands at 4 k-points): 13 s on 4 vCPUs (AMD EPYC).", "Our DFT code, r²SCAN DFPT permittivity and Born charges with their ground state (6 atoms, 72 k-points): 1.7 min on 16 vCPUs (AMD EPYC).", "Our DFT code, r²SCAN DFPT Γ-point phonons with their ground state (6 atoms, 72 k-points): 6.8 min on 16 vCPUs (AMD EPYC).", "pydefect, finite-size charge corrections, 54 runs: 2 to 5 s each on 4 vCPUs, summing to 2.0 min.", "Our DFT code, HSE06 single point of the perfect supercell for the step to the valence-band top (48 atoms, 1 k-point): 64 s on 16 vCPUs (Intel Xeon).", "Our DFT code, HSE06 single point with band edges for the step to the valence-band top (6 atoms, 175 k-points): 54 s on 16 vCPUs (Intel Xeon).", "Its runs, timed or not, include those on the perfect crystal, and the semilocal search for the defect's structures."]}}